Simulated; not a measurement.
{"formula": "LaPd2As2", "space_group": "I4/mmm", "property": "the elastic constants, and the bulk, shear and Young's moduli, in a hybrid", "method": {"name": "small strains in a hybrid, starting from the crystal as relaxed in r²SCANh", "program": "dft", "run_in": "r²SCANh", "as_run": ["The DFT code strained the relaxed crystal in r²SCANh. Its stresses are corrected for a coarse k-mesh by runs of r²SCAN. r²SCAN has next to no gap there, so a second coarse mesh checks that correction. With unscreened exchange a metal's shear constants may be further off."], "in_general": "The crystal is strained slightly along each independent direction, in the hybrid that relaxed it and its own magnetic order. Each cell's atoms are relaxed on a coarse k-mesh, and r²SCAN's change of stress on a fine one corrects for that, except in a magnetic or correlated insulator, or where a strain nearly closes r²SCAN's gap. The moduli are Hill's means at 0 K. The DFT code relaxes the crystal and each strained cell's atoms, and gives the stresses. Our own scripts combine them and fit the constants.", "caveats": ["Those differ slightly, which adds to the error of any difference between the runs, and can by itself fail a check."]}, "caution": "Some of these results are doubtful; see the notes after them.", "structure": {"cell": {"a": 4.341, "c": 10.324}, "sites": [["La", "2a", 0, 0, 0], ["Pd", "4d", 0, 0.5, 0.25], ["As", "4e", 0, 0, 0.3791]], "relaxed_in": "r²SCANh", "starting_structure": "a calculated one from the Materials Project"}, "values": {"bulk_modulus_in_GPa": 115, "shear_modulus_in_GPa": 45, "Young's_modulus_in_GPa": 118}, "notes_on_the_results": {"notes": ["The DFT code strained the relaxed crystal in r²SCANh. Its stresses are corrected for a coarse k-mesh by runs of r²SCAN. r²SCAN has next to no gap there, so a second coarse mesh checks that correction. With unscreened exchange a metal's shear constants may be further off.", "Elastic constants in GPa (atoms relaxed under strains of about 2%, x along a and y in the plane of a and b): C₁₁ = 176, C₁₂ = 63.6, C₁₃ = 98.6, C₃₃ = 169, C₄₄ = 58.0, C₆₆ = 30.2.", "A polycrystal, by Hill's mean: bulk modulus 115 GPa, shear modulus 44.5 GPa, Young's modulus 118 GPa, Poisson's ratio 0.33.", "With 243 k-points on the coarse mesh in place of 147, the bulk and shear moduli are 115 and 44.7 GPa, and single strains' stiffnesses move by up to 3%.", "Held at r²SCANh's lattice and not its own, and with its atoms relaxed, r²SCAN gives a bulk modulus of 116 GPa and a shear modulus of 41.4 GPa."], "on_the_method": {"caveats": ["With 243 k-points on the coarse mesh in place of 147, the bulk and shear moduli are 115 and 44.7 GPa, and single strains' stiffnesses move by up to 3%."]}}, "run_times": {"this_calculation": ["r²SCAN relaxation in a fixed cell for the elastic constants, 5 runs (5 atoms, 16×16×16 k-mesh): from 13 s (2 steps) to 5.2 min (7 steps) on 16 vCPUs, summing to 11 min.", "r²SCANh relaxation in a fixed cell for the elastic constants, 4 runs (5 atoms, 147 k-points): from 37 s (1 step) to 96 min (5 steps) on 16 vCPUs, summing to 1.7 h.", "r²SCAN single point for the elastic constants, 8 runs (5 atoms): from 4 s (147 k-points) to 5 s (243 k-points) on 4 vCPUs (AMD EPYC), summing to 35 s.", "r²SCAN single point for the elastic constants, 4 runs (5 atoms, 16×16×16 k-mesh): 11 to 54 s each on 16 vCPUs, summing to 1.8 min.", "r²SCANh single point for the elastic constants, 4 runs (5 atoms, 243 k-points): 38 s to 1.9 min each on 16 vCPUs, summing to 4.0 min.", "Together these used 32 vCPU-hours."]}}